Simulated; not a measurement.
{"formula": "La4Ni3O10", "space_group": "Cmce", "property": "relaxed structure and ground state", "method": {"name": "rev-vdW-DF2", "program": "VASP 6.6.1", "in_general": "The crystal is relaxed with density functional theory in VASP, a plane-wave PAW code, using rev-vdW-DF2, a nonlocal van der Waals functional, with spin. DFT starts from a learned potential's guess (PET-MAD or PET-OMat) where that lies near the starting structure, and from the starting structure too where the guess goes far. A few collinear magnetic orders are tried wherever a moment survives, and the relaxation keeps the starting symmetry unless such an order lowers it. All this is at 0 K, for perfectly ordered crystals, without zero-point energy, spin–orbit coupling or a Hubbard U. VASP gives the energies, forces and stresses, and our own optimiser moves the atoms and the cell, with the stress corrected for the finite cutoff.", "caveats": ["This functional's exchange is a GGA's, which makes a magnetic insulator's gap far too narrow, or closes it. In our test rev-vdW-DF2 gave NiCl₂ 1.0 eV, where HSE06 gave 4.2.", "The ground state's runs didn't search the filling of the open d or f shell, so a state of lower energy, perhaps with a gap, may have been missed."]}, "notes": ["This functional's exchange is a GGA's, which makes a magnetic insulator's gap far too narrow, or closes it. In our test rev-vdW-DF2 gave NiCl₂ 1.0 eV, where HSE06 gave 4.2."], "structure": {"cell": {"a": 5.393, "b": 27.729, "c": 5.467}, "sites": [["La", "8f", 0, 0.0673, 0.5], ["La", "8f", 0, 0.1982, 0.4906], ["Ni", "4a", 0, 0, 0], ["Ni", "8f", 0, 0.1391, 0.998], ["O", "8e", 0.25, 0.0072, 0.25], ["O", "8e", 0.25, 0.1337, 0.25], ["O", "8e", 0.25, 0.3553, 0.25], ["O", "8f", 0, 0.0696, 0.9515], ["O", "8f", 0, 0.2159, 0.0327]], "relaxed_in": "rev-vdW-DF2", "starting_structure": "a measured one from the Crystallography Open Database", "before_relaxation": {"space_group": "Cmce", "cell": {"a": 5.413, "b": 27.96, "c": 5.462}, "sites": [["La", "8f", 0, 0.0674, 0.4985], ["La", "8f", 0, 0.1997, 0.4908], ["Ni", "4a", 0, 0, 0], ["Ni", "8f", 0, 0.138, 0.9963], ["O", "8e", 0.25, 0.0057, 0.25], ["O", "8e", 0.25, 0.1338, 0.25], ["O", "8e", 0.25, 0.3549, 0.25], ["O", "8f", 0, 0.0689, 0.9553], ["O", "8f", 0, 0.2147, 0.0301]]}}, "values": {"volume_Å3_per_atom": 12.02, "density_g_per_cm3": 7.24, "formation_energy_eV_per_atom": -2.554, "band_gap_eV": 0.0, "magnetic_order": "antiferromagnetic", "net_spin_moment_μB_per_formula_unit": 0.0, "largest_atomic_spin_moment_μB": 0.46}, "measured": ["Measured at an unlisted temperature: a = 5.413 Å, b = 27.960 Å and c = 5.462 Å (Ling et al., Journal of Solid State Chemistry 152, 517, 2000; COD 1521522). The relaxed volume is 1.1% smaller. In the measured cell, the relaxed fractional coordinates put every atom within 0.05 Å of its measured place."], "notes_on_the_results": {"notes": ["Relaxed La₄Ni₃O₁₀: space group Cmce, 34 atoms in the primitive cell, 12.02 Å³ per atom, 7.24 g/cm³", "Neighbours: La1 has 12 O at 2.47 to 3.00 Å [LaO₁₂ cuboctahedron]. La2 has 9 O at 2.39 to 3.00 Å. Ni1 has 6 O (4 at 1.93 and 2 at 1.95 Å) [NiO₆ octahedron]. Ni2 has 6 O at 1.92 to 2.14 Å [NiO₆ octahedron, uneven bonds]. O1 and O2 have 2 Ni at 1.93 Å (168 to 171° apart) and 4 La at 2.54 to 2.82 Å. O3 has 2 Ni at 1.92 Å (171° apart) and 4 La (2 at 2.45 and 2 at 2.88 Å). O4 has 2 Ni at 1.95 Å (165° apart) and 4 La (1 at 2.47, 2 at 2.71 and 1 at 3.00 Å). O5 has 1 Ni at 2.14 Å and 5 La at 2.39 to 3.00 Å. The shortest La–Ni distance is 3.15 Å, La–La 3.63 Å and Ni–Ni 3.82 Å.", "DFT ends in this structure both from the starting structure and from a learned potential's guess.", "Formation energy: −2.554 eV per atom, from double hcp La (space group P6_3/mmc), ferromagnetic fcc Ni (space group Fm-3m) and O₂ molecules.", "Magnetism: antiferromagnetic, with no net moment. Spins are opposed in all of the Ni2–Ni2 pairs at 3.82 Å and in all at 3.86 Å. The spins form (110) layers 1.2 to 1.5 Å apart, two up and two down. The pairs that O bridges at over 140° are Ni–O–Ni at 3.82 Å (171°) and 3.86 Å (171°), all opposed. The moments within atomic spheres, whose radii are about 0.4 of each atom's shortest bond and so grow with it, are Ni2 ±0.46, O5 ±0.04 μB.", "This is the lowest state found from eight collinear starts. On the structure relaxed from parallel spins, rougher runs with fewer k-points give the states these energies in meV per magnetic atom, by the share of Ni2–Ni2 pairs that are opposed: this order (all at 3.83 Å, all at 3.86 Å and half at 6.70 Å), −7.6; parallel (no moment on Ni), 0; none at 3.83 Å, none at 3.86 Å and all at 6.70 Å (0.2 μB on Ni), +2.3; no moments, +2.8. With each relaxed and with the full k-points, this state lies 4.1 meV per magnetic atom below parallel spins. The atoms that count as magnetic here are 2/3 of the Ni.", "Band gap (rev-vdW-DF2): none, so it is a metal. The density of states at the Fermi level, averaged over about 0.1 eV, is 0.18 per eV per atom."]}, "run_times": {"this_calculation": ["The learned potential PET-OMat, first guess at the structure, which DFT may not use (34 atoms): 14 s on 4 vCPUs (AMD EPYC).", "VASP, rev-vdW-DF2 single point, 13 runs: from 7.6 min (34 atoms, 30 k-points, spin-polarised, light settings) to 8.6 h (68 atoms, 24 k-points, spin-polarised, light settings) on 32 vCPUs, summing to 15 h.", "The learned potential PET-OMat, finite-difference Hessian to precondition DFT's relaxation, 6 runs (34 atoms): 10 to 14 s each on 4 vCPUs, summing to 76 s.", "VASP, rev-vdW-DF2 relaxation, 6 runs (34 atoms, spin-polarised): from 79 min (20 k-points, 6 steps) to 6.5 h (60 k-points, 8 steps) on 32 vCPUs, summing to 20 h.", "VASP, rev-vdW-DF2 single point with band energies, 2 runs (34 atoms, 120 k-points, bands at 77 k-points, spin-polarised): 90 min to 5.0 h each on 32 vCPUs (AMD EPYC).", "Together these used 1301 vCPU-hours."]}}